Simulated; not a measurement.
{"material": "amorphous Zr₃₄La₃₁Mg₂₄Hf₁₁ oxynitride with 12% N", "family": "amorphous high-κ oxides", "design": {"base": "Zr", "second": "Hf", "second_percent": 11, "third": "Mg", "third_percent": 24, "fourth": "La", "fourth_percent": 31, "nitrogen": 12}, "nominal_atomic_percent": {"Hf": 4.38, "La": 12.33, "Mg": 9.55, "N": 7.23, "O": 53.0, "Zr": 13.52}, "method": "One cell of this glass, which learned potentials quenched from the melt and DFT then relaxed. One cell's values scatter about the glass's. Springs kept the hot anions from pairing. So fast a quench leaves more disorder than a real glass has, and the composition may really crystallise or unmix. VASP then calculated the cells in r²SCAN+rVV10 at one k-point, without spin. A cell counts as relaxed if no force is over 0.15 eV/Å. A learned potential proposes how the ions follow a strain or a field, and directions in which it slides are pinned. That can leave one cell's modulus a fifth too high. The moduli are Voigt's averages, an upper bound. Neighbours are counted within 1.32 times the cation's usual distance to its three nearest anions, and their means are over the cations. The mean bond length averages each kind of bond's median. The formation energy is from the elements' crystals and molecules, whose runs had their own cutoff and k-meshes, with no correction. The electrons' responses are plain r²SCAN's. The spectrum is of independent electrons on a finer mesh, with the empty bands raised by HSE06's shift. Tauc's line is fitted where α is 30,000 to 200,000 per cm, and no gap is given where it ends well below the cells' lowest transitions. The index is at 633 nm, from ε∞ in a finite field, with that spectrum's dispersion.", "check_against_measurements": {"summary": "Against measurements on dense films and bulk glasses of oxides and oxynitrides, this method's mean error, and its root-mean-square error in a change, were: density 1% low and 5% (45 cases); Young's modulus 18% low and 21% (29 cases); index 1% high and 3% (34 cases); dielectric constant κ 3% low and 37% (76 cases); Tauc gap 13% low and 23% (31 cases, and 1 with no value). Over amorphous materials of all sorts, they were 1% high and 2% for 50 bond lengths, and 1% high and 13% for 53 coordination numbers. No formation energy or thermal conductivity was compared.", "properties": {"density": {"bar": "met", "least_change_taken_as_resolved": "12%"}, "Young's modulus": {"bar": "missed, with an error in a change of 21% (23% among films), against a bar of 11% and 64% for predicting no change", "least_change_taken_as_resolved": "26%"}, "refractive index": {"bar": "missed, with an error in a change of 4.1% among films, against a bar of 3.5% and 19% for predicting no change", "least_change_taken_as_resolved": "7%"}, "dielectric constant κ": {"bar": "missed, with an error in a change of 37% (45% among films), against a bar of 15% and 90% for predicting no change", "least_change_taken_as_resolved": "57%"}, "Tauc gap": {"bar": "missed, with an error in a change of 23%, against a bar of 9% and 39% for predicting no change", "least_change_taken_as_resolved": "26%"}, "mean bond length": {"bar": "missed, with an error in a change of 2.7% among films, against a bar of 2% and 22% for predicting no change", "least_change_taken_as_resolved": "4%"}, "mean coordination number": {"bar": "missed, with an error in a change of 13% (15% among films), against a bar of 10% and 69% for predicting no change", "least_change_taken_as_resolved": "17%"}}}, "known_limit": "In the comparison with measurements, five of nine films with much La or Zr had a calculated κ of 1.6 to 1.8 times the measured one, though two of LaLuO₃ had a third too little. So a rise in κ that comes from adding either may not be real.", "atoms_in_the_cell": {"Hf": 4, "La": 13, "Mg": 10, "N": 7, "O": 55, "Zr": 14}, "density_g_per_cm3": 5.704, "youngs_modulus_gpa": 112.429, "mean_coordination": 5.902, "mean_bond_length_angstrom": 2.228, "formation_energy_ev_per_atom": -3.296, "static_dielectric_constant": 20.563, "refractive_index": 2.107, "tauc_gap_ev": 4.183, "bulk_modulus_gpa": 103.324, "shear_modulus_gpa": 42.631, "electronic_dielectric_constant": 4.27, "hse06_gap_between_levels_at_gamma_ev": 4.368, "failures": [], "structure_from_the_learned_potential": {"cubic_cell_side_angstrom": 11.389, "positions_angstrom": {"Hf": [[3.165, 2.192, 3.125], [6.338, 2.965, 3.675], [1.538, 10.835, 9.608], [0.722, 1.573, 0.832]], "La": [[5.773, 7.085, 8.63], [5.024, 10.869, 8.706], [4.247, 2.47, 6.926], [2.754, 8.649, 6.85], [9.887, 1.387, 3.835], [7.137, 8.993, 6.118], [5.968, 5.764, 1.395], [0.748, 5.154, 2.491], [8.887, 6.0, 3.638], [4.17, 5.536, 4.508], [10.74, 8.087, 8.734], [3.914, 2.81, 10.694], [3.025, 6.739, 10.935]], "Mg": [[8.205, 10.19, 9.39], [10.743, 8.832, 3.804], [1.497, 2.946, 5.505], [1.526, 11.06, 3.828], [0.097, 5.047, 10.562], [6.94, 0.727, 1.52], [0.891, 2.961, 9.106], [6.195, 8.828, 0.042], [6.98, 1.499, 10.2], [0.498, 6.81, 5.552]], "N": [[8.63, 5.414, 1.102], [7.803, 2.464, 2.395], [9.141, 5.294, 5.917], [3.085, 1.443, 5.056], [8.705, 0.22, 5.794], [6.432, 2.91, 5.731], [11.345, 6.84, 0.069]], "O": [[3.115, 9.772, 4.812], [1.361, 8.889, 10.188], [8.501, 8.42, 4.137], [2.733, 10.665, 8.008], [3.403, 11.118, 10.498], [10.195, 8.844, 1.66], [8.449, 10.919, 2.416], [0.413, 10.851, 0.351], [3.484, 6.769, 8.601], [9.496, 9.194, 10.554], [1.871, 4.689, 9.724], [8.943, 9.318, 7.649], [5.011, 8.934, 7.257], [8.065, 0.046, 11.148], [6.497, 9.234, 9.589], [10.176, 3.911, 2.989], [9.008, 6.404, 9.707], [3.899, 4.822, 6.696], [6.841, 4.95, 8.403], [11.056, 6.758, 3.75], [11.063, 8.627, 5.95], [3.172, 9.199, 1.077], [1.993, 3.082, 7.546], [4.706, 7.184, 2.888], [7.455, 7.945, 1.303], [8.569, 3.144, 7.561], [0.098, 3.535, 0.474], [4.637, 3.724, 2.87], [10.981, 2.405, 5.676], [2.028, 7.053, 1.81], [1.131, 9.282, 2.899], [7.403, 0.405, 8.586], [10.144, 1.31, 1.244], [1.033, 1.495, 2.863], [11.107, 10.884, 4.583], [5.509, 1.266, 0.231], [5.318, 1.2, 3.251], [4.223, 4.826, 0.216], [5.281, 7.189, 11.025], [11.345, 10.577, 8.268], [3.243, 11.259, 2.82], [2.855, 1.759, 1.068], [2.225, 3.891, 3.832], [5.987, 9.792, 4.219], [1.239, 1.45, 10.168], [5.883, 10.229, 1.383], [1.066, 6.965, 7.557], [5.253, 2.017, 8.969], [2.47, 7.145, 4.773], [8.161, 3.076, 10.66], [6.433, 6.686, 6.283], [6.711, 5.02, 4.018], [5.584, 0.316, 6.42], [0.794, 4.882, 6.123], [10.668, 4.176, 8.869]], "Zr": [[7.311, 9.339, 2.791], [0.82, 8.659, 0.908], [9.654, 10.7, 0.684], [9.323, 7.189, 0.267], [4.073, 11.141, 0.999], [7.213, 4.802, 6.316], [8.539, 4.421, 9.292], [7.488, 1.364, 6.83], [2.221, 5.264, 7.742], [10.407, 3.98, 6.701], [4.51, 11.285, 4.679], [3.053, 8.434, 3.086], [10.349, 10.46, 6.465], [9.173, 3.407, 1.245]]}}, "structure_relaxed_by_dft": {"cubic_cell_side_angstrom": 11.347, "positions_angstrom": {"Hf": [[3.139, 2.27, 3.149], [6.304, 2.961, 3.621], [1.525, 10.835, 9.575], [0.754, 1.546, 0.862]], "La": [[5.737, 7.059, 8.6], [5.014, 10.808, 8.7], [4.18, 2.436, 6.885], [2.697, 8.634, 6.882], [9.822, 1.374, 3.825], [7.103, 9.01, 6.133], [5.951, 5.621, 1.335], [0.773, 5.202, 2.547], [8.832, 6.045, 3.693], [4.3, 5.654, 4.548], [10.736, 8.089, 8.634], [3.826, 2.697, 10.611], [3.027, 6.668, 10.92]], "Mg": [[8.192, 10.13, 9.366], [10.725, 8.838, 3.817], [1.425, 2.954, 5.498], [1.543, 11.03, 3.86], [0.125, 5.01, 10.585], [6.956, 0.686, 1.444], [0.822, 2.943, 9.087], [6.201, 8.703, 0.075], [6.985, 1.469, 10.122], [0.542, 6.797, 5.547]], "N": [[8.475, 5.223, 0.383], [7.752, 2.44, 2.32], [9.075, 5.295, 5.91], [3.02, 1.409, 5.005], [8.638, 0.247, 5.738], [6.377, 2.927, 5.684], [11.3, 6.793, 0.125]], "O": [[3.051, 9.761, 4.91], [1.328, 8.876, 10.082], [8.498, 8.445, 4.193], [2.72, 10.686, 7.977], [3.395, 11.118, 10.454], [10.159, 8.832, 1.651], [8.409, 10.873, 2.415], [0.434, 10.837, 0.329], [3.462, 6.734, 8.602], [9.498, 9.164, 10.516], [1.863, 4.645, 9.702], [8.933, 9.329, 7.589], [4.983, 8.895, 7.24], [8.046, 11.345, 11.103], [6.496, 9.154, 9.583], [10.017, 4.136, 2.833], [9.032, 6.622, 9.504], [3.893, 4.785, 6.693], [6.845, 4.959, 8.502], [11.005, 6.792, 3.788], [11.125, 8.658, 6.01], [3.129, 9.125, 0.954], [1.946, 3.039, 7.533], [4.724, 7.236, 2.837], [7.495, 7.795, 1.37], [8.48, 3.136, 7.525], [0.147, 3.5, 0.525], [4.602, 3.783, 2.898], [10.873, 2.419, 5.66], [2.023, 7.061, 1.826], [1.12, 9.274, 2.879], [7.358, 0.343, 8.534], [10.123, 1.308, 1.259], [1.051, 1.487, 2.888], [11.038, 10.851, 4.54], [5.506, 1.205, 0.182], [5.177, 1.232, 3.204], [4.169, 4.711, 0.215], [5.285, 7.084, 10.982], [11.277, 10.724, 8.254], [3.311, 10.856, 2.831], [2.898, 1.636, 1.148], [2.202, 3.917, 3.871], [5.958, 9.748, 4.216], [1.332, 1.506, 10.18], [5.899, 10.132, 1.371], [1.074, 6.915, 7.537], [5.233, 2.0, 8.894], [2.507, 7.145, 4.761], [8.31, 2.833, 10.548], [6.352, 6.594, 6.209], [6.722, 4.995, 3.844], [5.544, 0.313, 6.401], [0.747, 4.857, 6.14], [10.577, 4.197, 8.929]], "Zr": [[7.288, 9.28, 2.802], [0.844, 8.626, 0.894], [9.641, 10.653, 0.695], [9.287, 7.202, 0.153], [4.087, 11.065, 0.993], [7.189, 4.735, 6.427], [8.511, 4.559, 9.547], [7.439, 1.38, 6.824], [2.209, 5.219, 7.727], [10.297, 3.974, 6.756], [4.472, 11.215, 4.666], [3.073, 8.501, 3.063], [10.313, 10.496, 6.458], [9.146, 3.317, 1.128]]}}, "run_times": ["melt and quench on the learned potential PET-MAD-S 1.6 (with VASP's single points, to correct its pressure), 6 runs (96 to 103 atoms): 8,110 to 9,315 s each on 4 vCPUs (AMD EPYC).", "r²SCAN+rVV10 relaxation in VASP, 6 runs (96 to 103 atoms): 374 to 1,754 s each on 16 vCPUs (AMD EPYC, Intel Xeon).", "r²SCAN response to a field in VASP, 4 runs (96 to 103 atoms): 1,656 to 3,413 s each on 16 vCPUs (AMD EPYC, Intel Xeon).", "r²SCAN+rVV10 force constants in VASP, 4 runs (96 to 103 atoms): 781 to 1,637 s each on 16 vCPUs (AMD EPYC, Intel Xeon).", "r²SCAN+rVV10 elastic constants in VASP, 6 runs (96 to 103 atoms): 1,104 to 1,892 s each on 16 vCPUs (AMD EPYC, Intel Xeon).", "HSE06 levels in VASP, 4 runs (96 to 103 atoms): 221 to 538 s each on 16 vCPUs (AMD EPYC, Intel Xeon).", "r²SCAN optical spectrum in VASP, 4 runs (96 to 103 atoms): 743 to 1,273 s each on 16 vCPUs (AMD EPYC, Intel Xeon)."]}